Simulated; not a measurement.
{"formula": "Cu2GaAlTe4", "space_group": "I-42m", "property": "relaxed structure and formation energy", "method": {"name": "r²SCAN+rVV10", "program": "dft", "known_error": "On compounds with a large volume per atom in our tests, it missed measured formation enthalpies by 0.06 eV per atom and volumes by 1.7% on average. Its competing phases and elements may have used any of our builds. Put on one zero, their energies agreed within 0.13 meV per atom in nine of ten, but about one magnetic run in fifty ended in another state."}, "notes": ["A learned potential took the relaxation's first steps, and DFT finished it. No distortion of lower symmetry was looked for, except any that an order of spins or orbitals brings, so the crystal may be unstable against one.", "The values with spin–orbit coupling rest on a further run, with no atom moved. All the others leave it out.", "The hull is built from a list of measured and predicted phases of these elements, in the same method. Most of those were relaxed by a learned potential and then loosely by DFT, which in a few left the potential's cell as it was.", "In our tests the cohesive energies of 22 transition metals missed by 0.4 eV per atom on average, and a compound carries its elements' errors in proportion.", "The formation energy is relative to fcc Cu, α-Ga, fcc Al and trigonal Te.", "Our list of phases has no other structure of this formula, so none was compared.", "r²SCAN+rVV10 puts Cu's and Ag's filled d levels too high, so such a compound's gap is typically 0.6 to 1.1 eV too narrow, and can close.", "With spin–orbit coupling a gap in r²SCAN+rVV10 is usually too narrow, so it needn't be nearer the real one than the gap without."], "caution": "Some of these results are doubtful; see the notes after them.", "structure": {"cell": {"a": 5.981, "c": 12.055}, "sites": [["Cu", "4d", 0, 0.5, 0.25], ["Ga", "2a", 0, 0, 0], ["Al", "2b", 0, 0, 0.5], ["Te", "8i", 0.2496, 0.2496, 0.3683]], "relaxed_in": "r²SCAN+rVV10", "before_relaxation": {"source": "a calculated one from the Alexandria database", "space_group": "I-42m", "cell": {"a": 6.074, "c": 12.199}, "sites": [["Cu", "4d", 0, 0.5, 0.25], ["Ga", "2a", 0, 0, 0], ["Al", "2b", 0, 0, 0.5], ["Te", "8i", 0.2485, 0.2485, 0.368]]}}, "values": {"formation_energy_eV_per_atom": -0.35, "energy_above_hull_meV_per_atom": 9, "cohesive_energy_eV_per_atom": 3.48, "band_gap_eV": 0.52, "gap_is_direct": false, "least_direct_gap_eV": 0.63, "density_g_per_cm3": 5.65, "volume_Å3_per_atom": 26.96, "magnetic_order": "none", "formation_energy_with_spin_orbit_eV_per_atom": -0.341, "band_gap_with_spin_orbit_eV": 0.36, "least_direct_gap_with_spin_orbit_eV": 0.46, "dimensions_of_bonding": 3, "is_polar": false, "nearest_neighbours_Å": {"Cu–Te": 2.55, "Al–Te": 2.64, "Ga–Te": 2.65}, "neighbours": {"Cu": "4 Te at 2.55 Å [CuTe₄ tetrahedron]", "Ga": "4 Te at 2.65 Å [GaTe₄ tetrahedron]", "Al": "4 Te at 2.64 Å [AlTe₄ tetrahedron]", "Te": "2 Cu at 2.55 Å, 1 Al at 2.64 Å and 1 Ga at 2.65 Å"}, "lowest_mixture_of_other_formulas": [{"formula": "CuAlTe2", "space_group": "I-42d", "share_of_atoms": 0.5, "formation_energy_eV_per_atom": -0.398, "structure_is_from": "the Materials Project"}, {"formula": "CuGaTe2", "space_group": "I-42d", "share_of_atoms": 0.5, "formation_energy_eV_per_atom": -0.32, "structure_is_from": "the Materials Project"}], "energy_above_that_mixture_meV_per_atom": 9}, "measured": ["Measured on AlGa(CuTe2)2 (alloy, I-42d): band gap 1.42 eV (nanostructure).", "Measured on AlGa(CuTe2)2 (alloy, I-42d): band gap 1.65 eV (film, optical absorption).", "Measured on AlGa(CuTe2)2 (alloy, I-42d): band gap 1.45 eV (nanostructure)."], "notes_on_the_results": {"notes": ["With a gap as narrow as this crystal's, r²SCAN+rVV10 can put the wrong valley lowest, as it does in Ge.", "Through its 4 Te, Cu shares corners with 4 Cu (Cu–Te–Cu 112°), 4 Ga and 4 Al. Through its 4 Te, Ga shares corners with 8 Cu and 4 Al. Through its 4 Te, Al shares corners with 8 Cu and 4 Ga.", "No moments survive from a start with parallel spins.", "The band gap is indirect, from Γ to the zone-boundary point k = (0.5, 0.5, 0). The least direct gap lies at Γ. Here k is in the reciprocal axes of the conventional cell."]}, "run_times": {"relaxation_and_ground_state": ["The learned potential PET-MAD, first guess at the structure, which DFT may not use (8 atoms): 12 s on 4 vCPUs (Intel Xeon).", "r²SCAN+rVV10 single point, 4 runs (8 atoms): from 7 s (75 k-points) to 16 s (256 k-points) on 4 vCPUs (AMD EPYC), summing to 50 s.", "r²SCAN+rVV10 relaxation (8 atoms, 5×5×5 k-mesh, 5 steps): 18 s on 4 vCPUs (AMD EPYC).", "r²SCAN+rVV10 single point with band energies, 2 runs (8 atoms, 147 k-points): 9 s (bands at 7 k-points) and 20 s (bands at 70 k-points) on 4 vCPUs (AMD EPYC).", "r²SCAN+rVV10+SOC single point with band energies, 2 runs (8 atoms, 75 k-points): 10 s (bands at 8 k-points) and 17 s (with a search for the band edges over many further k-points) on 16 vCPUs (AMD EPYC).", "Together these used 14 vCPU-minutes."]}}